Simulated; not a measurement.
{"formula": "Li2ReF6", "space_group": "P4_2/mnm", "property": "band gap", "method": {"name": "HSE06, without phonons or spin–orbit coupling", "program": "dft", "known_error": "In our one test on a magnet of a 4d or 5d metal HSE06's gap was about 2 eV wider than the measured one, and in 44 magnetic insulators of 3d metals it missed by 0.7 eV on average."}, "notes": ["Excitations within a partly filled d shell can absorb light far below this gap.", "Spin–orbit coupling, which is left out, may change this gap.", "The remaining notes are on the crystal's structure and ground state.", "The magnetic orders were compared without spin–orbit coupling, which is strong on Re, and can change which is lowest.", "r²SCAN can choose the wrong magnetic order, or give one to a crystal that really has none."], "structure": {"cell": {"a": 4.661, "c": 9.137}, "sites": [["Li", "4e", 0, 0, 0.3376], ["Re", "2a", 0, 0, 0], ["F", "4f", 0.2979, 0.2979, 0], ["F", "8j", 0.3048, 0.3048, 0.3378]], "relaxed_in": "r²SCAN", "starting_structure": "a calculated one from the Open Quantum Materials Database"}, "values": {"band_gap_eV": 4.03, "gap_type": "direct", "valence_top_at": "Γ", "conduction_bottom_at": "Γ", "least_direct_gap_eV": 4.03, "band_gap_with_spin_orbit_eV": null}, "ground_state": {"method": "r²SCAN", "program": "dft", "energy_above_hull_meV_per_atom": 0, "band_gap_eV": 2.53, "band_gap_with_spin_orbit_eV": 2.3, "magnetic_order": "antiferromagnetic"}, "notes_on_the_results": {"notes": ["The valence bands are as high at Z, to within 0.01 eV.", "HSE06 with spin–orbit coupling isn't set up here for magnets. The change that the coupling makes in r²SCAN would leave a gap of 3.79 eV, but what it does to this partly filled shell there needn't hold in HSE06."]}, "run_times": {"this_property": ["HSE06 single point with band energies (18 atoms, 75 k-points, bands at 5 k-points, spin-polarised): 28 s on 16 vCPUs (AMD EPYC)."]}}